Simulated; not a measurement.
{"material": "amorphous Zr₂₃Si₂₁Te₅₆ oxide", "family": "optical oxide films and glasses", "design": {"base": "Te", "second": "Si", "second_percent": 21, "third": "Zr", "third_percent": 23, "fourth": null, "fourth_percent": 0}, "nominal_atomic_percent": {"O": 66.67, "Si": 7.0, "Te": 18.67, "Zr": 7.67}, "method": "One cell of this glass, which learned potentials quenched from the melt and DFT then relaxed. One cell's values scatter about the glass's. Springs kept the hot anions from pairing. So fast a quench leaves more disorder than a real glass has, and the composition may really crystallise or unmix. VASP then calculated the cells in r²SCAN+rVV10 at one k-point, without spin. A cell counts as relaxed if no force is over 0.15 eV/Å. A learned potential proposes how the ions follow a strain or a field, and directions in which it slides are pinned. That can leave one cell's modulus a fifth too high. The moduli are Voigt's averages, an upper bound. Neighbours are counted within 1.32 times the cation's usual distance to its three nearest anions, and their means are over the cations. The mean bond length averages each kind of bond's median. The formation energy is from the elements' crystals and molecules, whose runs had their own cutoff and k-meshes, with no correction. The electrons' responses are plain r²SCAN's. The spectrum is of independent electrons on a finer mesh, with the empty bands raised by HSE06's shift. Tauc's line is fitted where α is 30,000 to 200,000 per cm, and no gap is given where it ends well below the cells' lowest transitions. The index is at 633 nm, from ε∞ in a finite field, with that spectrum's dispersion.", "check_against_measurements": {"summary": "Against measurements on dense films and bulk glasses of oxides and oxynitrides, this method's mean error, and its root-mean-square error in a change, were: density 1% low and 5% (45 cases); Young's modulus 18% low and 21% (29 cases); index 1% high and 3% (34 cases); dielectric constant κ 3% low and 37% (76 cases); Tauc gap 13% low and 23% (31 cases, and 1 with no value). Over amorphous materials of all sorts, they were 1% high and 2% for 50 bond lengths, and 1% high and 13% for 53 coordination numbers. No formation energy or thermal conductivity was compared.", "properties": {"density": {"bar": "met", "least_change_taken_as_resolved": "12%"}, "Young's modulus": {"bar": "missed, with an error in a change of 21% (23% among films), against a bar of 11% and 64% for predicting no change", "least_change_taken_as_resolved": "26%"}, "refractive index": {"bar": "missed, with an error in a change of 4.1% among films, against a bar of 3.5% and 19% for predicting no change", "least_change_taken_as_resolved": "7%"}, "dielectric constant κ": {"bar": "missed, with an error in a change of 37% (45% among films), against a bar of 15% and 90% for predicting no change", "least_change_taken_as_resolved": "57%"}, "Tauc gap": {"bar": "missed, with an error in a change of 23%, against a bar of 9% and 39% for predicting no change", "least_change_taken_as_resolved": "26%"}, "mean bond length": {"bar": "missed, with an error in a change of 2.7% among films, against a bar of 2% and 22% for predicting no change", "least_change_taken_as_resolved": "4%"}, "mean coordination number": {"bar": "missed, with an error in a change of 13% (15% among films), against a bar of 10% and 69% for predicting no change", "least_change_taken_as_resolved": "17%"}}}, "atoms_in_the_cell": {"O": 66, "Si": 7, "Te": 19, "Zr": 7}, "density_g_per_cm3": 4.828, "youngs_modulus_gpa": 64.149, "mean_coordination": 4.515, "mean_bond_length_angstrom": 1.93, "formation_energy_ev_per_atom": -2.035, "static_dielectric_constant": 14.425, "refractive_index": 2.003, "tauc_gap_ev": 3.957, "bulk_modulus_gpa": 40.068, "shear_modulus_gpa": 26.01, "electronic_dielectric_constant": 3.839, "hse06_gap_between_levels_at_gamma_ev": 4.136, "failures": [], "structure_from_the_learned_potential": {"cubic_cell_side_angstrom": 11.388, "positions_angstrom": {"O": [[3.491, 3.384, 3.069], [9.041, 3.057, 6.828], [4.347, 1.35, 9.962], [0.74, 8.695, 0.431], [4.303, 5.707, 10.044], [2.003, 11.32, 11.124], [9.577, 7.592, 10.329], [8.045, 4.779, 1.95], [6.854, 0.895, 0.184], [6.512, 7.163, 2.379], [11.067, 3.526, 8.41], [3.624, 6.317, 3.609], [4.026, 9.282, 7.851], [1.453, 9.867, 6.708], [11.211, 0.884, 0.87], [11.237, 10.623, 4.899], [6.676, 3.858, 6.352], [3.681, 10.676, 5.162], [5.39, 0.022, 6.918], [1.964, 2.193, 9.603], [6.628, 0.876, 3.084], [5.895, 5.028, 3.899], [6.109, 7.425, 5.286], [6.453, 10.751, 9.567], [2.91, 1.339, 7.21], [10.159, 5.426, 3.54], [7.033, 6.35, 10.524], [5.732, 9.729, 1.38], [4.721, 1.673, 1.473], [9.954, 10.273, 10.708], [6.082, 3.746, 10.596], [11.119, 1.481, 6.604], [0.076, 5.417, 10.228], [10.433, 1.529, 3.322], [2.184, 1.358, 4.507], [9.247, 0.089, 8.433], [0.498, 6.666, 5.111], [8.814, 1.85, 1.533], [2.104, 2.047, 1.294], [4.804, 3.62, 8.132], [0.706, 3.639, 3.175], [9.569, 10.583, 1.992], [1.6, 11.076, 2.363], [2.481, 6.741, 1.416], [0.37, 0.043, 8.864], [2.06, 8.686, 3.452], [6.952, 9.324, 7.348], [6.544, 10.221, 4.705], [0.25, 5.987, 7.634], [10.439, 6.645, 1.092], [10.538, 3.949, 0.93], [1.847, 9.025, 9.363], [3.74, 7.895, 5.753], [7.331, 1.458, 5.612], [10.088, 8.846, 7.328], [8.375, 3.513, 4.248], [8.757, 10.871, 6.176], [8.13, 8.518, 0.717], [2.141, 4.686, 8.846], [10.454, 8.242, 2.974], [11.204, 4.128, 5.883], [3.695, 3.883, 0.414], [7.016, 1.949, 8.473], [9.463, 6.203, 6.169], [3.484, 8.781, 0.323], [8.026, 7.011, 8.155]], "Si": [[10.658, 2.96, 6.928], [0.562, 4.865, 8.774], [9.982, 0.738, 1.988], [7.887, 3.019, 5.689], [1.433, 0.605, 1.078], [3.511, 2.752, 1.554], [11.016, 5.767, 6.143]], "Te": [[4.649, 6.177, 5.199], [4.128, 1.043, 5.854], [2.113, 7.738, 10.947], [3.507, 7.968, 2.42], [8.603, 7.982, 6.575], [0.127, 6.687, 3.128], [7.99, 0.018, 4.447], [6.66, 3.779, 8.365], [7.565, 5.798, 3.462], [2.057, 3.253, 4.348], [5.294, 11.319, 10.942], [10.253, 0.548, 9.982], [5.516, 5.376, 0.016], [7.803, 7.982, 9.87], [2.355, 8.43, 7.58], [7.151, 9.006, 2.262], [6.726, 2.106, 1.681], [9.841, 5.353, 11.257], [2.429, 0.417, 9.257]], "Zr": [[5.256, 9.305, 6.163], [10.814, 10.817, 6.826], [1.667, 10.553, 4.267], [10.214, 8.846, 0.865], [7.259, 0.01, 7.791], [9.976, 3.501, 2.803], [3.542, 3.559, 9.703]]}}, "structure_relaxed_by_dft": {"cubic_cell_side_angstrom": 11.407, "positions_angstrom": {"O": [[3.189, 3.523, 3.128], [8.933, 2.971, 6.755], [4.096, 1.159, 10.176], [0.961, 8.773, 0.363], [4.398, 5.609, 10.025], [1.278, 0.122, 11.02], [9.766, 7.545, 10.378], [8.126, 4.875, 1.994], [6.657, 1.023, 0.048], [6.584, 7.255, 2.596], [10.956, 3.614, 8.387], [3.862, 6.378, 3.411], [3.848, 9.06, 7.716], [1.348, 9.947, 6.541], [11.214, 1.09, 1.406], [11.151, 10.828, 4.84], [6.541, 3.748, 6.395], [3.686, 10.646, 5.236], [5.456, 11.358, 7.022], [1.909, 2.194, 9.488], [6.89, 0.422, 2.696], [6.028, 5.107, 4.006], [6.228, 7.203, 5.831], [6.113, 10.618, 9.759], [2.965, 1.216, 7.277], [10.326, 5.413, 3.469], [7.084, 6.416, 10.48], [5.879, 9.22, 0.816], [4.784, 1.822, 1.882], [10.143, 10.227, 10.803], [6.286, 3.791, 10.705], [11.134, 1.591, 6.567], [0.17, 5.391, 10.246], [9.677, 1.496, 3.508], [2.207, 1.268, 4.527], [9.208, 0.074, 8.729], [0.573, 6.63, 5.09], [8.837, 1.789, 1.241], [2.25, 1.922, 1.243], [4.768, 3.435, 8.291], [0.46, 3.134, 3.309], [9.592, 10.518, 1.997], [1.731, 10.963, 2.322], [3.173, 7.567, 1.265], [0.319, 11.402, 8.665], [2.002, 8.636, 3.659], [7.02, 9.304, 7.514], [6.461, 10.188, 4.804], [0.221, 6.037, 7.623], [10.743, 6.645, 1.077], [10.623, 3.982, 0.956], [1.456, 8.774, 9.073], [4.01, 7.986, 5.239], [7.181, 1.592, 5.111], [10.066, 8.987, 7.226], [8.359, 3.842, 4.317], [8.588, 11.227, 6.372], [8.39, 8.283, 0.857], [2.123, 4.668, 8.77], [10.721, 8.23, 2.986], [11.101, 4.188, 5.878], [3.735, 3.861, 0.466], [6.989, 1.9, 8.509], [9.483, 6.32, 6.092], [3.455, 9.747, 10.773], [8.248, 7.065, 8.225]], "Si": [[10.552, 3.021, 6.91], [0.538, 4.887, 8.744], [9.789, 0.698, 2.071], [7.775, 3.04, 5.608], [1.336, 0.61, 1.182], [3.519, 2.793, 1.673], [11.015, 5.823, 6.121]], "Te": [[4.769, 6.129, 5.167], [4.21, 0.94, 5.94], [2.468, 8.162, 10.84], [3.71, 8.239, 2.948], [8.58, 8.033, 6.597], [0.307, 6.647, 3.104], [7.965, 11.329, 4.501], [6.612, 3.711, 8.408], [7.749, 5.834, 3.562], [1.872, 3.112, 4.453], [5.104, 11.171, 11.243], [10.529, 0.468, 10.081], [5.615, 5.406, 11.403], [8.0, 7.995, 9.938], [2.108, 8.414, 7.358], [7.18, 9.013, 2.099], [6.8, 1.993, 1.658], [9.99, 5.408, 11.295], [2.419, 0.405, 9.252]], "Zr": [[5.326, 9.257, 6.271], [10.701, 10.97, 6.8], [1.597, 10.588, 4.327], [10.442, 8.833, 0.9], [7.23, 11.32, 8.186], [9.896, 3.489, 2.753], [3.438, 3.565, 9.787]]}}, "run_times": ["melt and quench on the learned potential PET-MAD-S 1.6 (with VASP's single points, to correct its pressure), 6 runs (99 to 102 atoms): 3,702 to 7,761 s each on 4 vCPUs (AMD EPYC, Intel Xeon).", "r²SCAN+rVV10 relaxation in VASP, 6 runs (99 to 102 atoms): 345 to 1,336 s each on 16 vCPUs (AMD EPYC, Intel Xeon).", "r²SCAN response to a field in VASP, 4 runs (99 to 102 atoms): 1,117 to 4,078 s each on 16 vCPUs (AMD EPYC, Intel Xeon).", "r²SCAN+rVV10 force constants in VASP, 4 runs (99 to 102 atoms): 553 to 764 s each on 16 vCPUs (AMD EPYC).", "r²SCAN+rVV10 elastic constants in VASP, 6 runs (99 to 102 atoms): 721 to 3,589 s each on 16 vCPUs (AMD EPYC, Intel Xeon).", "HSE06 levels in VASP, 4 runs (99 to 102 atoms): 122 to 266 s each on 16 vCPUs (AMD EPYC, Intel Xeon).", "r²SCAN optical spectrum in VASP, 4 runs (99 to 102 atoms): 492 to 779 s each on 16 vCPUs (AMD EPYC, Intel Xeon)."]}